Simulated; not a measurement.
{"formula": "Ba4Ti3O10", "space_group": "Fmm2", "property": "orbital make-up of the electronic states", "method": {"name": "r²SCAN, with Löwdin's projections of the states", "program": "our DFT code", "known_error": "In our tests on 61 crystals, our DFT code and VASP agreed within 0.05 eV on a centre and 1 point on a share nine times in ten, but another choice of orbitals often changes a share by 10 to 60% of itself, and typically moves a centre by 0.1 eV, or by 0.3 for an early metal's d and 0.7 for a metal's p."}, "notes": ["Our DFT code projects the states on free atoms' orbitals, made orthogonal by Löwdin's method, and our own script averages over energy, so counts and shares are approximate.", "A shell's centre is the mean energy of the middle 80% of its filled states, over all its element's atoms, and its marks are the means around their 10% and 90% points. Its count includes its share of the bonds, so a formally empty shell has one too.", "What a shell has below the lowest energy that is counted, as in the 2s bands of N, O and F, is left out, so its count can be short.", "Energies are from the valence-band top, and states are counted down to −12 eV, or −17 for Ba 5p. A shell may have gaps between its marks, so its centre is a mean and needn't be a level. Weight in a distant band can pull a mark far out, and the centre too.", "The shares of the highest filled and the lowest empty state are means over any states that are degenerate with them. Those within 0.3 eV can differ, since a flatter band nearby can outweigh that state.", "The rest of the states lies in shells that aren't named, such as most elements' outer s, or in no orbital, as between the atoms. Most metals' empty p shells aren't projected on, so their neighbours' counts and shares take in part of that weight.", "The empty d shell of Ba is projected on for the shares, and not for the counts.", "The d shell of Ba is wide enough to take in part of the neighbours' states, so its weight in the filled states can be too high.", "These states are calculated without spin–orbit coupling, which would split Ba 5p.", "The remaining notes are on the crystal's structure and ground state.", "The gap in r²SCAN is typically 20 to 30% too narrow, by our tests."], "structure": {"cell": {"a": 5.702, "b": 29.161, "c": 5.723}, "sites": [["Ba", "8c", 0, 0.0677, 0], ["Ba", "8c", 0, 0.2015, 0.0015], ["Ti", "4a", 0, 0, 0.4856], ["Ti", "8c", 0, 0.1374, 0.4878], ["O", "8c", 0, 0.068, 0.5159], ["O", "8c", 0, 0.2036, 0.5151], ["O", "8d", 0.244, 0, 0.2691], ["O", "16e", 0.2446, 0.1369, 0.2669]], "relaxed_in": "r²SCAN", "starting_structure": "a calculated one from the Materials Project"}, "values": {"filled_shells": {"Ba 5p": {"electrons_per_atom": 5.9, "centre_eV": -10.34, "lower_mark_eV": -10.9, "upper_mark_eV": -8.6}, "Ti 3d": {"electrons_per_atom": 2.0, "centre_eV": -2.78, "lower_mark_eV": -3.9, "upper_mark_eV": -1.5}, "O 2p": {"electrons_per_atom": 5.1, "centre_eV": -1.86, "lower_mark_eV": -3.6, "upper_mark_eV": -0.5}}, "shares_within_0.3_eV_of_the_valence_band_top_percent": {"O 2p": 95, "Ba 5d": 2, "Ti 3d": 1, "the rest": 2}, "shares_within_0.3_eV_of_the_conduction_band_bottom_percent": {"Ti 3d": 86, "O 2p": 9, "Ba 5d": 4, "the rest": 1}, "shares_of_the_highest_filled_state_percent": {"O 2p": 98, "Ba 5d": 1, "the rest": 1}, "shares_of_the_lowest_empty_state_percent": {"Ti 3d": 87, "O 2p": 9, "Ba 5d": 4, "the rest": 1}}, "ground_state": {"method": "r²SCAN", "program": "our DFT code", "energy_above_hull_meV_per_atom": 3, "magnetic_order": "none"}, "notes_on_the_results": {"notes": ["The highest energy at which Ba 5p holds most of the states is −9.71 eV, and the next band begins 5.35 eV above that."]}, "run_times": {"this_property": ["Our DFT code, r²SCAN single point with density of states, 2 runs (17 atoms, 6×6×6 k-mesh, 14×14×14 k-mesh for the density of states): 2.4 to 2.7 min each on 16 vCPUs.", "Of these, the runs added for the analysis of the shells used 38 vCPU-minutes.", "Of these, the runs added for the analysis of the band edges used 43 vCPU-minutes."]}}